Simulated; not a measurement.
{"formula": "FeTcF6", "space_group": "P-1", "property": "Bader charges", "method": {"name": "r²SCAN+U (U = 2.5 eV on Fe), with Bader's analysis of the density", "program": "our DFT code", "known_error": "In our tests on over 100 crystals, our DFT code's and VASP's mean charges of an element differed by 0.01 e in the median, and by about 0.3 e at most, in perchlorates, where our DFT code's match a calculation with all the electrons."}, "notes": ["A Bader charge is not an oxidation state: in a salt it's usually smaller, and in an alloy it also counts how the atoms share the space.", "Our own script averages the atoms' charges, and gives any maximum of the density on a bond between two like atoms of a non-metal or metalloid to those atoms.", "The remaining notes are on the crystal's structure and ground state.", "r²SCAN+U can choose the wrong magnetic order, or give one to a crystal that really has none.", "With a U, an order of the d orbitals can distort a crystal far more than it really does."], "caution": "The crystal's structure or ground state is in some doubt; see the notes after the results.", "values": {"mean_charges_e": {"Fe": 1.66, "Tc": 2.45, "F": -0.68}, "mean_basin_volumes_Å3": {"Fe": 9.5, "Tc": 10.4, "F": 14.2}}, "structure": {"cell": {"a": 5.028, "b": 5.075, "c": 5.522, "alpha": 63.56, "beta": 63.07, "gamma": 60.92}, "sites": [["Fe", "1a", 0, 0, 0], ["Tc", "1h", 0.5, 0.5, 0.5], ["F", "2i", 0.1212, 0.392, 0.7459], ["F", "2i", 0.2533, 0.8706, 0.2648], ["F", "2i", 0.4009, 0.7428, 0.7389]], "relaxed_in": "r²SCAN+U (U = 2.5 eV on Fe)", "starting_structure": "a calculated one, made by putting other elements into a structure from the Materials Project or the Crystallography Open Database and relaxing it with the learned potential PET-OMat"}, "ground_state": {"method": "r²SCAN+U", "program": "our DFT code", "energy_above_hull_meV_per_atom": 0, "magnetic_order": "ferrimagnetic"}, "notes_on_the_results": {"notes": ["The remaining notes are on the crystal's structure and ground state.", "The crystal's relaxation began in space group R-3 with 8 atoms in the primitive cell, and didn't keep that symmetry.", "The crystal has moments on Tc, which has no U, and in our tests on such compounds the gap in r²SCAN+U was typically a third of HSE06's."]}, "run_times": {"this_property": ["Our DFT code, r²SCAN+U single point with Bader charges (8 atoms, 392 k-points, spin-polarised): 31 s on 16 vCPUs (Intel Xeon)."]}}